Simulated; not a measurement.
{"series": "Crystals in Pm-3m with 1 Al, 1 C and 3 X in the primitive cell: Hall coefficients", "what_changes": "the element X, and at times its site or the structure's type", "about": "These values are gathered from the members' own records, and the series may have further members that aren't given here. A pair of members is compared in the methods that have both. The methods disagree on it if two put it in opposite orders, each by more than any stated margin, and it's otherwise too close to tell if one is within that margin. Signs are counted likewise. A percentage is null where the mean size is within the margin. Agreement between methods doesn't show that they're right.", "quantities": [{"quantity": "the mean weak-field Hall coefficient at 295 K, for equal mean free paths, in 1e-10 m³/C", "methods_and_checks": ["Plane-wave PAW DFT, on perfect crystals at zero pressure, some of which may really be disordered, or stable only at another pressure or temperature. The main method is r²SCAN. Every method takes the main one's 0 K lattice. The transport is semiclassical, and the scattering isn't calculated: all states are assumed to have equal paths. The mean is a third of the Hall tensor's trace, and is negative for electrons. Our Hall coefficients missed their lab check, which was fixed beforehand for equal paths. In 15 nonmagnetic compounds at room temperature, two of them silicides and none an aluminide, the main method's differed from the measured ones by a median 59%, with one sign wrong, and 5 of 14 elements' signs were wrong too. For equal times the compounds' differed by 57%, with no sign wrong. With the phonons' own scattering they differed by 39%, with no sign wrong, in the 14 that gave a value. Most of the measurements are of films or were read off figures, and three doubtful ones were left out. Other studies of three of our worst misses, which we looked for only afterwards, differ from those used by up to tenfold and lie nearer to ours, so these figures may overstate our errors up to twofold."], "members": [{"member": "Sc3AlC (Pm-3m)", "note": "In r²SCAN, PBEsol and HSE06 its Fermi surface is small, so a slight shift of its bands or slight doping could change these values greatly.", "r²SCAN": -100.0, "PBEsol": -92.2, "LAK": -94.7, "HSE06": -110.0}, {"member": "Ti3AlC (Pm-3m)", "note": "In HSE06 the program warned of a possible lower state, with a gap or unpaired spins, though true metals can get that warning too. None was searched for. Its lattice has imaginary harmonic phonons at 295 K in r²SCAN, of up to 4i meV. Whether the real crystal keeps this structure wasn't calculated.", "r²SCAN": 2.19, "PBEsol": 2.13, "LAK": 2.29, "HSE06": 2.4}, {"member": "Y3AlC (Pm-3m)", "note": "In r²SCAN, PBEsol, LAK, HSE06 and r²SCAN with spin–orbit coupling its Fermi surface is small, so a slight shift of its bands or slight doping could change these values greatly.", "r²SCAN": -139.0, "PBEsol": -86.2, "LAK": -141.0, "HSE06": -155.0, "r²SCAN with spin–orbit coupling": -140.0}, {"member": "La3AlC (Pm-3m)", "note": "In r²SCAN its bands' parts of the mean Hall coefficient for equal paths nearly cancel, so unequal scattering could change even its sign. In PBEsol and LAK the Hall tensor's terms change sharply with energy, which our row of energies may not resolve, so at 295 K it may be 10% off or more.", "r²SCAN": 1.2, "PBEsol": 1.15, "LAK": 3.66, "HSE06": 3.09, "r²SCAN with spin–orbit coupling": 6.01}], "agreement": {"margin": 0.05, "all methods": {"on_each_member's_sign": {"agree": 4, "disagree": 0}, "on_each_pair's_order": {"agree": 4, "disagree": 2}}, "PBEsol against r²SCAN": {"on_each_member's_sign": {"agree": 4, "disagree": 0}, "on_each_pair's_order": {"agree": 5, "disagree": 1}, "mean_difference": 15.1, "mean_absolute_difference_as_percent_of_the_mean_size": 25.0, "mean_absolute_difference_in_changes_between_members_as_percent_of_their_mean_size": 31.7}, "LAK against r²SCAN": {"on_each_member's_sign": {"agree": 4, "disagree": 0}, "on_each_pair's_order": {"agree": 5, "disagree": 1}, "mean_difference": 1.46, "mean_absolute_difference_as_percent_of_the_mean_size": 4.1, "mean_absolute_difference_in_changes_between_members_as_percent_of_their_mean_size": 4.6}, "HSE06 against r²SCAN": {"on_each_member's_sign": {"agree": 4, "disagree": 0}, "on_each_pair's_order": {"agree": 5, "disagree": 1}, "mean_difference": -5.97, "mean_absolute_difference_as_percent_of_the_mean_size": 11.6, "mean_absolute_difference_in_changes_between_members_as_percent_of_their_mean_size": 12.2}, "r²SCAN with spin–orbit coupling against r²SCAN": {"on_each_member's_sign": {"agree": 2, "disagree": 0}, "on_each_pair's_order": {"agree": 1, "disagree": 0}, "mean_difference": 1.9, "mean_absolute_difference_as_percent_of_the_mean_size": 4.1, "mean_absolute_difference_in_changes_between_members_as_percent_of_their_mean_size": 4.1}}}, {"quantity": "the mean weak-field Hall coefficient at 295 K, for equal relaxation times, in 1e-10 m³/C", "methods_and_checks": ["Plane-wave PAW DFT, on perfect crystals at zero pressure, some of which may really be disordered, or stable only at another pressure or temperature. The main method is r²SCAN. Every method takes the main one's 0 K lattice. The transport is semiclassical, and the scattering isn't calculated: all states are assumed to have equal times. The mean is a third of the Hall tensor's trace, and is negative for electrons. Our Hall coefficients missed their lab check, which was fixed beforehand for equal paths. In 15 nonmagnetic compounds at room temperature, two of them silicides and none an aluminide, the main method's differed from the measured ones by a median 59%, with one sign wrong, and 5 of 14 elements' signs were wrong too. For equal times the compounds' differed by 57%, with no sign wrong. With the phonons' own scattering they differed by 39%, with no sign wrong, in the 14 that gave a value. Most of the measurements are of films or were read off figures, and three doubtful ones were left out. Other studies of three of our worst misses, which we looked for only afterwards, differ from those used by up to tenfold and lie nearer to ours, so these figures may overstate our errors up to twofold."], "members": [{"member": "Sc3AlC (Pm-3m)", "note": "In r²SCAN, PBEsol and HSE06 its Fermi surface is small, so a slight shift of its bands or slight doping could change these values greatly.", "r²SCAN": -160.0, "PBEsol": -243.0, "LAK": -119.0, "HSE06": -127.0}, {"member": "Ti3AlC (Pm-3m)", "note": "In HSE06 the program warned of a possible lower state, with a gap or unpaired spins, though true metals can get that warning too. None was searched for. Its lattice has imaginary harmonic phonons at 295 K in r²SCAN, of up to 4i meV. Whether the real crystal keeps this structure wasn't calculated.", "r²SCAN": 1.94, "PBEsol": 1.88, "LAK": 2.01, "HSE06": 2.04}, {"member": "Y3AlC (Pm-3m)", "note": "In r²SCAN, PBEsol, LAK, HSE06 and r²SCAN with spin–orbit coupling its Fermi surface is small, so a slight shift of its bands or slight doping could change these values greatly.", "r²SCAN": -270.0, "PBEsol": -315.0, "LAK": -189.0, "HSE06": -201.0, "r²SCAN with spin–orbit coupling": -271.0}, {"member": "La3AlC (Pm-3m)", "note": "In r²SCAN its bands' parts of the mean Hall coefficient for equal paths nearly cancel, so unequal scattering could change even its sign. In PBEsol and LAK the Hall tensor's terms change sharply with energy, which our row of energies may not resolve, so at 295 K it may be 10% off or more.", "r²SCAN": 9.49, "PBEsol": 5.59, "LAK": 14.7, "HSE06": 11.0, "r²SCAN with spin–orbit coupling": 10.2}], "agreement": {"margin": 0.05, "all methods": {"on_each_member's_sign": {"agree": 4, "disagree": 0}, "on_each_pair's_order": {"agree": 6, "disagree": 0}}, "PBEsol against r²SCAN": {"on_each_member's_sign": {"agree": 4, "disagree": 0}, "on_each_pair's_order": {"agree": 6, "disagree": 0}, "mean_difference": -33.0, "mean_absolute_difference_as_percent_of_the_mean_size": 29.9, "mean_absolute_difference_in_changes_between_members_as_percent_of_their_mean_size": 29.0}, "LAK against r²SCAN": {"on_each_member's_sign": {"agree": 4, "disagree": 0}, "on_each_pair's_order": {"agree": 6, "disagree": 0}, "mean_difference": 31.8, "mean_absolute_difference_as_percent_of_the_mean_size": 28.8, "mean_absolute_difference_in_changes_between_members_as_percent_of_their_mean_size": 27.8}, "HSE06 against r²SCAN": {"on_each_member's_sign": {"agree": 4, "disagree": 0}, "on_each_pair's_order": {"agree": 6, "disagree": 0}, "mean_difference": 25.9, "mean_absolute_difference_as_percent_of_the_mean_size": 23.5, "mean_absolute_difference_in_changes_between_members_as_percent_of_their_mean_size": 23.8}, "r²SCAN with spin–orbit coupling against r²SCAN": {"on_each_member's_sign": {"agree": 2, "disagree": 0}, "on_each_pair's_order": {"agree": 1, "disagree": 0}, "mean_difference": -0.145, "mean_absolute_difference_as_percent_of_the_mean_size": 0.6, "mean_absolute_difference_in_changes_between_members_as_percent_of_their_mean_size": 0.6}}}, {"quantity": "the transverse magnetoresistance at 295 K, in 10 T and for a path of 10 nm, in %", "methods_and_checks": ["Plane-wave PAW DFT, on perfect crystals at zero pressure, some of which may really be disordered, or stable only at another pressure or temperature. The main method is r²SCAN. Every method takes the main one's 0 K lattice. The transport is semiclassical, and the scattering isn't calculated: all states are assumed to have equal paths. It's a mean over three axes at right angles, and has no lab check."], "members": [{"member": "Sc3AlC (Pm-3m)", "note": "In r²SCAN, PBEsol and HSE06 its Fermi surface is small, so a slight shift of its bands or slight doping could change these values greatly.", "r²SCAN": 4.7, "PBEsol": 5.2, "LAK": 4.3, "HSE06": 4.4}, {"member": "Ti3AlC (Pm-3m)", "note": "In HSE06 the program warned of a possible lower state, with a gap or unpaired spins, though true metals can get that warning too. None was searched for. Its lattice has imaginary harmonic phonons at 295 K in r²SCAN, of up to 4i meV. Whether the real crystal keeps this structure wasn't calculated.", "r²SCAN": 0.22, "PBEsol": 0.23, "LAK": 0.22, "HSE06": 0.23}, {"member": "Y3AlC (Pm-3m)", "note": "In r²SCAN, PBEsol, LAK, HSE06 and r²SCAN with spin–orbit coupling its Fermi surface is small, so a slight shift of its bands or slight doping could change these values greatly.", "r²SCAN": 6.7, "PBEsol": 6.5, "LAK": 6.1, "HSE06": 6.5, "r²SCAN with spin–orbit coupling": 6.7}, {"member": "La3AlC (Pm-3m)", "r²SCAN": 4.9, "PBEsol": 3.5, "LAK": 6.8, "HSE06": 5.6, "r²SCAN with spin–orbit coupling": 3.4}], "agreement": {"margin": 0.01, "all methods": {"on_each_member's_sign": {"agree": 4, "disagree": 0}, "on_each_pair's_order": {"agree": 4, "disagree": 2}}, "PBEsol against r²SCAN": {"on_each_member's_sign": {"agree": 4, "disagree": 0}, "on_each_pair's_order": {"agree": 5, "disagree": 1}, "mean_difference": -0.273, "mean_absolute_difference_as_percent_of_the_mean_size": 12.8, "mean_absolute_difference_in_changes_between_members_as_percent_of_their_mean_size": 30.1}, "LAK against r²SCAN": {"on_each_member's_sign": {"agree": 4, "disagree": 0}, "on_each_pair's_order": {"agree": 5, "disagree": 1}, "mean_difference": 0.225, "mean_absolute_difference_as_percent_of_the_mean_size": 17.6, "mean_absolute_difference_in_changes_between_members_as_percent_of_their_mean_size": 40.2}, "HSE06 against r²SCAN": {"on_each_member's_sign": {"agree": 4, "disagree": 0}, "on_each_pair's_order": {"agree": 6, "disagree": 0}, "mean_difference": 0.0525, "mean_absolute_difference_as_percent_of_the_mean_size": 7.3, "mean_absolute_difference_in_changes_between_members_as_percent_of_their_mean_size": 16.3}, "r²SCAN with spin–orbit coupling against r²SCAN": {"on_each_member's_sign": {"agree": 2, "disagree": 0}, "on_each_pair's_order": {"agree": 1, "disagree": 0}, "mean_difference": -0.75, "mean_absolute_difference_as_percent_of_the_mean_size": 12.9, "mean_absolute_difference_in_changes_between_members_as_percent_of_their_mean_size": 83.3}}}]}